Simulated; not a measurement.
{"formula": "KAuNpS3", "space_group": "Cmcm", "property": "a calculation that gave no result", "of": {"calculation": "the phonons' Boltzmann equation", "settings": {"functional": "r2SCAN", "temperature": 300, "grain": 100}}, "method": {"name": "the phonons' Boltzmann equation, for the crystal as relaxed in r²SCAN+rVV10", "program": "dft"}, "notes": ["The remaining notes are on the crystal's structure and ground state.", "A partly filled 5f shell has several states in r²SCAN, and a calculation can end in one that is up to 0.1 eV per atom above the lowest, with another gap and another ranking of the magnetic orders.", "The ground state's moments on neptunium are the spins alone, without the orbital moments that spin–orbit coupling brings. The real moments on neptunium, and their order, may be quite different, or they may vanish.", "r²SCAN puts the filled 5f levels of neptunium too high and the empty ones too low, so the real gap may be much wider than r²SCAN's.", "With spin–orbit coupling a gap in r²SCAN+rVV10 is usually too narrow, so it needn't be nearer the real one than the gap without.", "r²SCAN+rVV10 can choose the wrong magnetic order, or give one to a crystal that really has none."], "structure": {"cell": {"a": 4.056, "b": 13.873, "c": 10.331}, "sites": [["K", "4c", 0, 0.2606, 0.25], ["Au", "4c", 0, 0.5576, 0.25], ["Np", "4a", 0, 0, 0], ["S", "4c", 0, 0.9377, 0.25], ["S", "8f", 0, 0.3706, 0.5386]], "relaxed_in": "r²SCAN+rVV10", "starting_structure": "a calculated one from the Alexandria database"}, "ground_state": {"method": "r²SCAN+rVV10", "program": "dft", "energy_above_hull_meV_per_atom": 0, "magnetic_order": "antiferromagnetic"}, "notes_on_the_results": {"notes": ["It was stopped before it finished."]}, "run_times": {"this_calculation": ["Drawing of randomly displaced supercells: 2 s on 4 vCPUs (Intel Xeon).", "PBEsol+U single point, 4 runs (24 atoms, spin-polarised): from 13 s (12 k-points, light settings) to 87 s (20 k-points) on 4 vCPUs, summing to 2.4 min.", "PBEsol+U single point, 2 runs (24 atoms, spin-polarised): 67 s (72 k-points) and 2.2 min (96 k-points) on 16 vCPUs (Intel Xeon).", "PBEsol+U search for the lowest filling of the orbitals, 2 runs (24 atoms, 6 k-points, spin-polarised, light settings): 18 s to 4.0 min each on 4 vCPUs.", "r²SCAN+rVV10 single point, with its SCF unconverged, 6 runs (spin-polarised): from 17 min (120 atoms, 2 k-points) to 69 min (120 atoms, 4 k-points) on 16 vCPUs, summing to 4.1 h.", "r²SCAN+rVV10 single point, with its SCF unconverged, 4 runs (120 atoms, 12 k-points, spin-polarised): 54 to 77 min each on 32 vCPUs (AMD EPYC), summing to 4.4 h.", "PBEsol+U relaxation (24 atoms, 40 k-points, spin-polarised, 8 steps): 3.0 min on 16 vCPUs (Intel Xeon).", "PBEsol+U single point with band energies, 3 runs (24 atoms, 72 k-points, spin-polarised): from 41 s (bands at 22 k-points) to 88 s (bands at 65 k-points) on 16 vCPUs (Intel Xeon), summing to 3.0 min.", "r²SCAN+rVV10 single point, 9 runs (spin-polarised): from 41 min (72 atoms, 2×2×2 k-mesh) to 4.2 h (120 atoms, 12 k-points) on 32 vCPUs, summing to 16 h.", "PBEsol+U DFPT permittivity and Born charges with their ground state (24 atoms, 48 k-points, 192-point k-mesh for the field's response in a reduced basis, spin-polarised): 12 min on 32 vCPUs (Intel Xeon).", "r²SCAN+rVV10 single point, out of memory, 3 runs (120 atoms, 12 k-points, spin-polarised): 1 to 2 s each on 32 vCPUs, summing to 5 s.", "Together these used 742 vCPU-hours."]}}